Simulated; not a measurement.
{"series": "Capture at the (+3/+2) level of Hf_Al in α-Al₂O₃, alone and with a neighbouring defect", "what_changes": "the neighbour", "about": "These values are gathered from the members' own records, and the series may have further members that aren't given here. A pair of members is compared in the methods that have both. The methods disagree on it if two put it in opposite orders, each by more than any stated margin, and it's otherwise too close to tell if one is within that margin. Signs are counted likewise. A percentage is null where the mean size is within the margin. Agreement between methods doesn't show that they're right.", "quantities": [{"quantity": "the level above the valence band, in eV", "methods_and_checks": ["DFT, in supercells of 120 to 224 sites, with the screened hybrid HSE06, r²SCAN with 1/ε∞ of exact exchange (DD-r²SCAN), the middle-range hybrid HISS and plain r²SCAN. Each has its own band edges and its own curves, along the line between the two charges' minima. A small v is a vacancy. HSE06's levels passed their lab check, missing 55 measured ones, mostly in Si, Ge and GaN, by 0.13 eV on average (10% of the gap), while HISS's and r²SCAN's failed it. HSE06's differences within a host missed by 0.14 eV, nearly their own mean size, its only three in oxides were about 0.4 eV too shallow, and no gate oxide or silicon nitride was checked."], "members": [{"member": "Hf_Al–N_O", "note": "+3 is never the stable charge. Its own record has further notes. It's outside the gap in r²SCAN.", "HSE06": 0.42, "DD-r²SCAN": 1.49, "HISS": 1.01, "r²SCAN": -0.34}, {"member": "Hf_Al–La_Al", "note": "Its own record has further notes. It's outside the gap in r²SCAN.", "HSE06": 0.1, "DD-r²SCAN": 1.1, "HISS": 0.54, "r²SCAN": -0.47}], "agreement": {"margin": 0.03, "all methods": {"on_each_member's_sign": {"agree": 0, "disagree": 2}, "on_each_pair's_order": {"agree": 1, "disagree": 0}}, "DD-r²SCAN against HSE06": {"on_each_member's_sign": {"agree": 2, "disagree": 0}, "on_each_pair's_order": {"agree": 1, "disagree": 0}, "mean_difference": 1.04, "mean_absolute_difference_as_percent_of_the_mean_size": 398.1, "mean_absolute_difference_in_changes_between_members_as_percent_of_their_mean_size": 21.9}, "HISS against HSE06": {"on_each_member's_sign": {"agree": 2, "disagree": 0}, "on_each_pair's_order": {"agree": 1, "disagree": 0}, "mean_difference": 0.515, "mean_absolute_difference_as_percent_of_the_mean_size": 198.1, "mean_absolute_difference_in_changes_between_members_as_percent_of_their_mean_size": 46.9}, "r²SCAN against HSE06": {"on_each_member's_sign": {"agree": 0, "disagree": 2}, "on_each_pair's_order": {"agree": 1, "disagree": 0}, "mean_difference": -0.665, "mean_absolute_difference_as_percent_of_the_mean_size": 255.8, "mean_absolute_difference_in_changes_between_members_as_percent_of_their_mean_size": 59.4}}}, {"quantity": "the mean of the two charges' relaxation energies, in eV", "methods_and_checks": ["DFT, in supercells of 120 to 224 sites, with the screened hybrid HSE06, r²SCAN with 1/ε∞ of exact exchange (DD-r²SCAN), the middle-range hybrid HISS and plain r²SCAN. Each has its own band edges and its own curves, along the line between the two charges' minima. A small v is a vacancy. These missed their lab check: 20 in HSE06, mostly in GaN, were too large by 0.17 eV on average (53% of their mean), as an offset and not a factor, though changes within a host were good to 28%."], "members": [{"member": "Hf_Al–N_O", "note": "+3 is never the stable charge. Its own record has further notes. r²SCAN's rests on an extended curve.", "HSE06": 1.54, "DD-r²SCAN": 1.77, "HISS": 1.77, "r²SCAN": 1.36}, {"member": "Hf_Al–La_Al", "note": "Its own record has further notes. HSE06's and r²SCAN's rest on an extended curve.", "HSE06": 1.4, "DD-r²SCAN": 1.67, "HISS": 1.64, "r²SCAN": 0.58}], "agreement": {"margin": 0.03, "all methods": {"on_each_member's_sign": {"agree": 2, "disagree": 0}, "on_each_pair's_order": {"agree": 1, "disagree": 0}}, "DD-r²SCAN against HSE06": {"on_each_member's_sign": {"agree": 2, "disagree": 0}, "on_each_pair's_order": {"agree": 1, "disagree": 0}, "mean_difference": 0.25, "mean_absolute_difference_as_percent_of_the_mean_size": 17.0, "mean_absolute_difference_in_changes_between_members_as_percent_of_their_mean_size": 28.6}, "HISS against HSE06": {"on_each_member's_sign": {"agree": 2, "disagree": 0}, "on_each_pair's_order": {"agree": 1, "disagree": 0}, "mean_difference": 0.235, "mean_absolute_difference_as_percent_of_the_mean_size": 16.0, "mean_absolute_difference_in_changes_between_members_as_percent_of_their_mean_size": 7.1}, "r²SCAN against HSE06": {"on_each_member's_sign": {"agree": 2, "disagree": 0}, "on_each_pair's_order": {"agree": 1, "disagree": 0}, "mean_difference": -0.5, "mean_absolute_difference_as_percent_of_the_mean_size": 34.0, "mean_absolute_difference_in_changes_between_members_as_percent_of_their_mean_size": 457.1}}}, {"quantity": "the classical barrier to capturing a hole, in eV, where the level is in the gap and the curves give one under 2.5", "methods_and_checks": ["DFT, in supercells of 120 to 224 sites, with the screened hybrid HSE06, r²SCAN with 1/ε∞ of exact exchange (DD-r²SCAN), the middle-range hybrid HISS and plain r²SCAN. Each has its own band edges and its own curves, along the line between the two charges' minima. A small v is a vacancy. These missed their lab check: half of 16 in HSE06 were 0.12 to 2.3 eV where the measured activation energy is under 0.09, so a high one doesn't show that the real capture is slow."], "members": [{"member": "Hf_Al–N_O", "note": "+3 is never the stable charge. Its own record has further notes.", "DD-r²SCAN": 0.01, "HISS": 0.08}, {"member": "Hf_Al–La_Al", "note": "Its own record has further notes. HSE06's and DD-r²SCAN's rest on an extended curve.", "DD-r²SCAN": 0.05}]}]}